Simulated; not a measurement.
{"molecule": "Ti(NMe2)3", "what": "The cross section and rate for the ionisation of tris(dimethylamido)titanium by electrons, with its polarisability, in the gas", "formula": "C6H18N3Ti", "ligands": {"NMe2": "dimethylamido"}, "about": "Each species is calculated as one molecule in vacuum, in its lowest form found. Molecules are chosen to fill series, and some have never been made.", "series": ["The ions of M(NMe2)3, in the gas", "The ions of Ti(NMe2)2X, in the gas", "The ions of TiX3, in the gas", "The ions of TiF₃₋ₙ(NMe2)ₙ, in the gas", "The ions of TiCl₃₋ₙ(NMe2)ₙ, in the gas", "The ions of Ti(NH2)₃₋ₙ(NMe2)ₙ, in the gas", "The ions of Ti(NMe2)ₙ, in the gas", "The ions of Ti(NMe2)₃₋ₙ(OH)ₙ, in the gas"], "method": {"structure": "The lowest form found of the neutral, a doublet, from starts that the learned potential OrbMol-v2 proposed. It was relaxed in ωB97X-D3(BJ), in PySCF.", "cross_section": "The binary-encounter-Bethe (BEB) model of Kim and Rudd (Phys. Rev. A 50, 3954), a formula with no fitted constant, on the binding and kinetic energies of Hartree–Fock orbitals from PySCF 2.15.1. Those are in def2-TZVP. The level with the largest share (88%) of the orbital that ωB97X-D3(BJ)'s ion lacks is moved to ωB97M-V's vertical ionisation energy, as is any that lies above that, and the others keep Hartree–Fock's energies, which are often too deep. The rates depend strongly on those levels, so they're rougher than the peak. It's the total over all the ions that a collision gives, but leaves out excitation followed by autoionisation. Orbitals of like energies are listed together. Atoms beyond Ne have that basis uncontracted, and SBKJC core potentials, after Huo and Kim (Chem. Phys. Lett. 319, 576). Ionisation from those cores is left out.", "on_G₀W₀'s_levels": "The same sum, on ωB97X-D3(BJ)'s orbitals in that basis, with their binding energies from PySCF's G₀W₀ (density-fitted, by analytic continuation), and with no level moved. Each estimates a band of the photoelectron spectrum, without spin–orbit coupling, though beyond about 20 eV a real band often breaks up into satellites. Levels that DFT puts deeper than 40 eV only keep DFT's energies, and are marked so. A level's make-up is Löwdin's, in the free atoms' orbitals. Each spin has levels of its own, which only roughly stand for the ion's multiplets.", "dipole_and_polarisability": "ωB97M-V without its VV10 term, in PySCF, with all electrons in x2c-TZVPPall and diffuse functions. The polarisability is the electronic part alone, from the dipole in small static fields."}, "checks_against_measurements": ["On 1 measured peak cross section of a transition metal's compound, BEB on Hartree–Fock's levels is off by 0.30 Å² (2.0%), but that is too few to judge. BEB on G₀W₀'s levels is off by 9.7%.", "The rates, and the cross sections away from the peak, aren't checked.", "On 23 measured first photoelectron bands of transition metals' compounds (mostly closed shells), G₀W₀ is off by a mean of 0.25 eV (2.6%) and at most 0.7 eV, which passes the limit of 5% that was set beforehand. Their deeper levels aren't checked.", "On 16 measured polarisabilities (of hydrides, halides, three metallocenes and OsO4), ωB97M-V is off by a mean of 0.31 Å³ (3.6%), which passes the limit of 6% that was set beforehand, as do its trends. It had no case like this one, so this counts as unchecked."], "vertical_ionisation_energy_eV": {"ωB97M-V": 6.0, "PBE0-D3(BJ)": 5.81, "r²SCAN-D4": 5.59, "B2GP-PLYP-D3(BJ)": 5.48}, "Hartree–Fock_orbitals_[binding_eV,kinetic_eV,electrons]": [[8.8, 38.7, 1], [9.1, 40.5, 3], [9.3, 41.1, 2], [9.9, 77.7, 1, "moved to the ionisation energy"], [12.1, 45.9, 4], [12.4, 40.7, 1], [13.0, 55.8, 1], [13.4, 33.9, 2], [13.7, 33.7, 4], [14.4, 27.4, 6], [16.0, 34.1, 6], [16.5, 27.4, 10], [17.4, 28.2, 2], [22.2, 40.1, 6], [25.6, 36.7, 6], [31.6, 47.1, 6], [47.7, 66.4, 1], [49.1, 64.8, 2], [50.8, 65.5, 3], [79.0, 37.2, 1], [80.8, 37.2, 1], [305.9, 436.0, 12], [422.0, 601.9, 6]], "BEB_cross_section_Å²": {"8 eV": 0.224, "10 eV": 0.814, "12 eV": 1.86, "15 eV": 4.09, "20 eV": 9.63, "30 eV": 18.1, "50 eV": 25.3, "70 eV": 27.1, "100 eV": 26.5, "200 eV": 21.3, "500 eV": 12.6, "1000 eV": 7.66}, "its_peak": {"eV": 76, "Å²": 27.1}, "BEB_rate_coefficient_for_Maxwellian_electrons_m³_per_s": {"kT = 2 eV": {"value": 1.2e-15, "with_the_methods'_highest_and_lowest_ionisation_energies": [1.2e-15, 1.4e-15]}, "kT = 3 eV": {"value": 6.8e-15, "with_the_methods'_highest_and_lowest_ionisation_energies": [6.8e-15, 7.5e-15]}, "kT = 5 eV": {"value": 3.8e-14, "with_the_methods'_highest_and_lowest_ionisation_energies": [3.8e-14, 3.9e-14]}, "kT = 10 eV": {"value": 1.9e-13, "with_the_methods'_highest_and_lowest_ionisation_energies": [1.9e-13, 1.9e-13]}}, "on_G₀W₀'s_levels": {"G₀W₀_levels_[binding_eV,kinetic_eV,electrons,make-up]": [[6.3, 79.2, 1, "75% Ti 3d"], [7.9, 40.7, 2, "76% N 2p"], [8.3, 44.3, 4, "62% N 2p"], [10.8, 50.0, 4, "46% N 2p"], [11.2, 45.2, 2, "42% N 2p, 22% C 2p"], [12.6, 34.3, 2, "54% C 2p, 35% H 1s"], [12.9, 34.0, 4, "53% C 2p, 33% H 1s"], [13.6, 28.1, 6, "59% C 2p, 38% H 1s"], [14.8, 35.5, 6, "47% C 2p, 29% N 2p"], [15.2, 27.8, 10, "52% C 2p, 25% H 1s"], [15.9, 27.6, 2, "48% C 2p, 22% H 1s"], [19.6, 41.3, 6, "32% H 1s, 23% C 2p"], [22.6, 37.9, 6, "47% C 2s, 32% H 1s"], [26.8, 47.8, 6, "42% N 2s, 28% C 2s"], [41.8, 65.5, 1, "100% Ti 3p", "DFT's"], [43.1, 64.5, 5, "98% Ti 3p", "DFT's"], [68.1, 36.8, 2, "97% Ti 3s", "DFT's"], [279.9, 435.5, 12, "99% C 1s", "DFT's"], [391.2, 601.4, 6, "100% N 1s", "DFT's"]], "BEB_cross_section_Å²": {"8 eV": 0.189, "10 eV": 1.36, "12 eV": 2.82, "15 eV": 5.78, "20 eV": 12.5, "30 eV": 22.1, "50 eV": 29.7, "70 eV": 31.2, "100 eV": 30.3, "200 eV": 24.0, "500 eV": 14.1, "1000 eV": 8.54}, "its_peak": {"eV": 73, "Å²": 31.2}, "BEB_rate_coefficient_for_Maxwellian_electrons_m³_per_s": {"kT = 2 eV": 1.7e-15, "kT = 3 eV": 9.6e-15, "kT = 5 eV": 5e-14, "kT = 10 eV": 2.3e-13}, "agreement": "Its first level, at 6.26 eV, is 4% above ωB97M-V's vertical ionisation energy. Its peak is 15% above that on Hartree–Fock's levels, and its rate at kT = 3 eV is 40% above theirs."}, "in_ωB97M-V": {"dipole_moment_D": 0.0, "mean_polarisability_Å³": 22.3}, "atoms_in_ωB97X-D3(BJ)_Å": "Ti 0.000 0.000 0.000; C 2.478 1.641 0.068; N 1.030 1.614 0.055; C 0.443 2.937 0.088; H 2.887 0.618 0.075; H 2.892 2.165 -0.818; H 2.868 2.156 0.968; H 0.714 3.489 1.011; H -0.657 2.877 0.044; H 0.772 3.551 -0.773; C -2.799 -0.976 0.212; N -1.809 -0.004 0.628; C -2.334 0.964 1.569; H -2.373 -1.673 -0.528; H -3.674 -0.489 -0.263; H -3.176 -1.576 1.064; H -2.724 0.474 2.483; H -1.545 1.665 1.887; H -3.162 1.560 1.135; C 1.910 -1.635 -1.587; N 0.780 -1.611 -0.682; C 0.304 -2.936 -0.344; H 1.663 -2.152 -2.535; H 2.785 -2.153 -1.146; H 2.223 -0.610 -1.848; H -0.533 -2.878 0.371; H -0.050 -3.491 -1.236; H 1.098 -3.545 0.131", "run_times": ["ωB97X-D3(BJ) relaxations of a neutral species, with its vibrations, and its single points in four functionals and with spin–orbit coupling, and its ions at that structure, its Hartree–Fock orbitals and its dipole in small fields, in PySCF (28 atoms): 2,725 s on 16 vCPUs (AMD EPYC).", "ωB97X-D3(BJ) single points of a neutral and its cation, with the neutral's Hartree–Fock orbitals and G0W0 levels, in PySCF (28 atoms): 444 s on 16 vCPUs (AMD EPYC)."]}